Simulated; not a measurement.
{"material": "amorphous Sb₃₀Te₇₀", "nominal_atomic_percent": {"Sb": 30.0, "Te": 70.0}, "how_its_cells_were_made": "A learned potential (a NEP) cooled 6 melts of about 100 atoms (starting temperature 1200 K) at 0.7 to 6.3 K/ps, under 0.3 GPa, and another, PET-MAD, annealed them. VASP, in r²SCAN+rVV10 without spin, then relaxed each glass's atoms and volume at 0 K. The melts were cooled under a load, which was chosen to bring six trial glasses near their measured densities. So fast a quench leaves more disorder than a real glass has, and the composition may really crystallise or unmix.", "cell": "Number 4 of 6. One cell's values scatter about the glass's.", "atoms_in_the_cell": {"Sb": 30, "Te": 70}, "structure": {"method": "A learned potential's quench, last relaxed in r²SCAN+rVV10 by our DFT code.", "cubic_cell_side_angstrom": 15.243, "positions_angstrom": {"Sb": [[1.63, 3.16, 6.73], [12.08, 10.33, 15.0], [10.5, 3.78, 11.68], [11.3, 2.47, 0.08], [3.62, 3.52, 13.53], [13.03, 12.09, 5.79], [4.67, 7.45, 11.41], [2.64, 5.12, 2.66], [15.24, 11.51, 2.17], [5.61, 13.83, 6.43], [6.62, 11.58, 14.15], [0.91, 6.53, 13.4], [7.46, 4.31, 8.84], [12.72, 13.82, 15.07], [9.25, 12.96, 7.15], [1.7, 11.52, 7.33], [11.27, 3.83, 7.49], [5.85, 0.24, 2.67], [11.46, 5.35, 3.7], [8.85, 1.89, 4.93], [7.74, 8.49, 8.67], [5.18, 11.49, 9.72], [3.83, 8.5, 5.09], [12.8, 8.13, 7.21], [6.79, 5.6, 3.48], [4.85, 8.48, 1.13], [9.11, 14.88, 13.12], [13.97, 0.38, 3.44], [13.6, 14.55, 8.64], [5.01, 14.75, 11.8]], "Te": [[13.92, 8.71, 1.18], [7.56, 2.73, 2.56], [6.8, 9.47, 11.23], [4.16, 0.45, 4.91], [7.43, 13.22, 10.36], [10.06, 15.17, 0.57], [7.22, 8.57, 14.73], [9.06, 5.1, 6.16], [2.26, 15.12, 0.78], [13.79, 4.72, 1.98], [9.04, 6.24, 10.86], [11.33, 14.69, 6.37], [3.37, 8.55, 13.81], [12.16, 14.66, 12.32], [13.05, 11.7, 8.83], [0.97, 8.89, 10.33], [1.26, 14.14, 3.21], [5.97, 3.44, 11.27], [0.56, 14.23, 10.56], [0.88, 1.76, 10.57], [1.9, 5.98, 6.98], [1.25, 4.26, 15.07], [0.09, 14.09, 6.41], [8.79, 2.79, 13.71], [14.69, 9.61, 5.57], [14.55, 2.6, 8.3], [12.06, 5.79, 14.42], [9.59, 11.95, 13.41], [10.75, 8.36, 13.36], [0.27, 12.51, 14.74], [5.11, 5.42, 1.15], [3.46, 2.28, 8.77], [3.69, 2.12, 1.54], [4.29, 11.42, 0.91], [12.69, 12.58, 2.76], [15.24, 3.05, 3.73], [11.44, 6.0, 9.28], [2.36, 5.05, 11.43], [3.09, 11.33, 4.88], [9.52, 8.54, 1.52], [6.93, 0.32, 8.33], [4.13, 5.06, 5.14], [2.64, 0.9, 12.96], [13.98, 0.98, 0.65], [10.29, 12.01, 9.64], [11.98, 8.44, 3.26], [6.27, 10.38, 7.12], [12.88, 2.05, 12.76], [6.36, 14.65, 14.3], [3.77, 12.27, 12.26], [5.71, 6.54, 8.37], [3.48, 13.64, 8.37], [13.38, 5.67, 5.92], [9.05, 5.72, 1.52], [14.05, 10.6, 12.94], [5.83, 2.68, 7.04], [10.23, 11.03, 5.23], [6.04, 12.25, 2.85], [6.57, 5.74, 12.76], [6.41, 8.58, 3.86], [13.66, 5.5, 12.25], [9.86, 2.07, 9.54], [3.21, 9.28, 8.72], [8.2, 14.47, 4.16], [8.38, 12.0, 1.1], [2.12, 7.99, 2.85], [12.33, 8.84, 11.23], [9.93, 8.32, 5.92], [15.03, 6.75, 8.98], [11.3, 2.38, 3.6]]}}, "density": {"method": "The volume that VASP's r²SCAN+rVV10 gave after the learned potential's quench.", "known_error": "It was about 4% under the measured density in 32 chalcogenide glasses and films.", "g_per_cm3": 5.9}, "thermal_conductivity": {"method": "Calculated by the harmonic theory of Allen and Feldman, in r²SCAN+rVV10 without spin, by our plane-wave PAW DFT code. That relaxed the cell's atoms again at its volume, to 0.003 eV/Å, and found its force constants by perturbation theory, at 300 eV and Γ. They were interpolated to 4×4×4 wavevectors. The long-ranged forces of the Born charges are left out in this cell, where the filled and empty levels at that k-point, which may be a defect's, lie within 0.5 eV, and the levels there are smeared by 0.05 eV. A mode's diffusivity sums its couplings to the others by the heat flux, and we gave that sum's delta function a Gaussian's standard deviation of 0.27 meV, which is four spacings of the lower half of the modes. The modes have Bose–Einstein statistics, and the structure is frozen at every temperature. Anharmonicity, the long free paths of sound waves, any electrons' heat and a film's interfaces are left out.", "known_error": "It usually reads low, and it failed its check on changes. For about 35 chalcogenide glasses and films at room temperature, it gave a median of about 0.75 of the measured value, and 0.6 to 1.15 for eight in ten. Most bulk selenides read about 0.7, as did Ge₂Sb₂Te₅, the best-measured film, while one laboratory's films and two Te-rich glasses mostly read high. It followed the changes among bulk Ge–Ga–Se glasses, but among like tellurides it did worse than assuming none. Other temperatures are unchecked, and many such glasses soften or crystallise below 600 K.", "cautions": ["Some of these results are doubtful; see the notes after them."], "at_300_k_w_per_m_k": 0.163, "along_x_y_and_z_at_300_k_w_per_m_k": [0.153, 0.17, 0.167], "by_temperature_w_per_m_k": {"100 K": 0.153, "150 K": 0.159, "200 K": 0.162, "250 K": 0.163, "300 K": 0.163, "400 K": 0.164, "500 K": 0.164, "600 K": 0.165}, "notes_on_the_results": {"cautions": ["In this cell, some interpolated modes away from Γ are imaginary, and are left out."]}}, "notes_on_the_results": {"remarks": ["5 of the 6 melts showed Bragg peaks at first, and ended amorphous only when cooled again, faster."]}, "run_times": ["r²SCAN+rVV10 relaxation, perturbation theory and Allen–Feldman sums in our DFT code (100 atoms): 3,291 s on 16 vCPUs (AMD EPYC)."]}